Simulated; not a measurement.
{"formula": "Sb2SeS2", "space_group": "R-3m", "property": "orbital make-up of the electronic states", "method": {"name": "r²SCAN+rVV10, with Löwdin's projections of the states", "program": "our DFT code", "known_error": "In our tests on 61 crystals, our DFT code and VASP agreed within 0.05 eV on a centre and 1 point on a share nine times in ten, but another choice of orbitals often changes a share by 10 to 60% of itself, and typically moves a centre by 0.1 eV, or by 0.3 for an early metal's d and 0.7 for a metal's p."}, "notes": ["Our DFT code projects the states on free atoms' orbitals, made orthogonal by Löwdin's method, and our own script averages over energy, so counts and shares are approximate.", "A shell's centre is the mean energy of the middle 80% of its filled states, over all its element's atoms, and its marks are the means around their 10% and 90% points. Its count includes its share of the bonds, so a formally empty shell has one too.", "Energies are from the valence-band top, and states are counted down to −17 eV. A shell may have gaps between its marks, so its centre is a mean and needn't be a level. Weight in a distant band can pull a mark far out, and the centre too.", "The shares of the highest filled and the lowest empty state are means over any states that are degenerate with them. Those within 0.3 eV can differ, since a flatter band nearby can outweigh that state.", "The rest of the states lies in shells that aren't named, such as most elements' outer s, or in no orbital, as between the atoms.", "These states are calculated without spin–orbit coupling, which would split Sb 5p and Se 4p.", "The remaining notes are on the crystal's structure and ground state.", "Without spin–orbit coupling, a narrow gap in r²SCAN+rVV10 of a compound of Sb, Te, Hg or Tl can be too wide as well as too narrow.", "With spin–orbit coupling a gap in r²SCAN+rVV10 is usually too narrow, so it needn't be nearer the real one than the gap without."], "structure": {"cell": {"a": 3.938, "c": 28.288}, "sites": [["Sb", "6c", 0, 0, 0.4013], ["Se", "3a", 0, 0, 0], ["S", "6c", 0, 0, 0.2158]], "relaxed_in": "r²SCAN+rVV10", "starting_structure": "a calculated one from the Open Quantum Materials Database"}, "values": {"filled_shells": {"Sb 5s": {"electrons_per_atom": 1.9, "centre_eV": -8.41, "lower_mark_eV": -13.0, "upper_mark_eV": -0.8}, "Sb 5p": {"electrons_per_atom": 2.4, "centre_eV": null, "lower_mark_eV": null, "upper_mark_eV": -2.3}, "Se 4p": {"electrons_per_atom": 4.6, "centre_eV": -2.89, "lower_mark_eV": -6.6, "upper_mark_eV": -0.7}, "S 3p": {"electrons_per_atom": 4.5, "centre_eV": -3.08, "lower_mark_eV": -6.2, "upper_mark_eV": -0.7}}, "shares_within_0.3_eV_of_the_valence_band_top_percent": {"S 3p": 54, "Sb 5s": 20, "Se 4p": 19, "Sb 5p": 4, "the rest": 3}, "shares_within_0.3_eV_of_the_conduction_band_bottom_percent": {"Sb 5p": 68, "S 3p": 6, "Se 4p": 2, "Sb 5s": 1, "the rest": 22}, "shares_of_the_highest_filled_state_percent": {"S 3p": 61, "Sb 5s": 20, "Sb 5p": 7, "Se 4p": 6, "the rest": 6}, "shares_of_the_lowest_empty_state_percent": {"Sb 5p": 73, "Sb 5s": 1, "the rest": 27}}, "ground_state": {"method": "r²SCAN+rVV10", "program": "our DFT code", "energy_above_hull_meV_per_atom": 76, "magnetic_order": "none"}, "notes_on_the_results": {"notes": ["Part of Sb 5p lies far down, among the s bands, which pull its lower mark down to −12.4 eV, and can pull its centre too, which comes out at −4.83 eV, so neither is given as a value."]}, "run_times": {"this_property": ["Our DFT code, r²SCAN+rVV10 single point with density of states (5 atoms, 9×9×9 k-mesh, 16×16×16 k-mesh for the density of states): 8 s on 16 vCPUs (AMD EPYC)."]}}